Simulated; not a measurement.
{"formula": "Ca2La", "space_group": "Cmcm", "property": "Bader charges", "method": {"name": "r²SCAN, with Bader's analysis of the density", "program": "our DFT code", "known_error": "In our tests on over 100 crystals, our DFT code's and VASP's mean charges of an element differed by 0.01 e in the median, and by about 0.3 e at most, in perchlorates, where our DFT code's match a calculation with all the electrons."}, "notes": ["A Bader charge is not an oxidation state: in a salt it's usually smaller, and in an alloy it also counts how the atoms share the space.", "Our own script averages the atoms' charges, and gives any maximum of the density on a bond between two like atoms of a non-metal or metalloid to those atoms.", "Electrons between the atoms, as in an electride, count as an atom's unless the density has a maximum there.", "The remaining notes are on the crystal's structure and ground state.", "r²SCAN can give a metal moments that are too large, or that the real one lacks, and can choose the wrong order."], "caution": "Some of these results are doubtful; see the notes after them.", "structure": {"cell": {"a": 3.821, "b": 20.691, "c": 6.266}, "sites": [["Ca", "4c", 0, 0.0563, 0.25], ["Ca", "4c", 0, 0.3867, 0.25], ["La", "4c", 0, 0.7245, 0.25]], "relaxed_in": "r²SCAN", "starting_structure": "a calculated one from the Alexandria database"}, "values": {"mean_charges_e": {"Ca": null, "La": -1.04}, "mean_basin_volumes_Å3": {"Ca": 27.4, "La": 60.3}, "electrons_outside_the_atoms_per_formula_unit": null}, "ground_state": {"method": "r²SCAN", "program": "our DFT code", "energy_above_hull_meV_per_atom": 16, "magnetic_order": "ferromagnetic"}, "notes_on_the_results": {"notes": ["The density has maxima away from the nuclei, whose 0.48 electrons per formula unit belong to no atom.", "Some are so faint that a small change of the density could remove them. Ca has +0.76 e with them and about +0.52 without, so its charge is not settled.", "The basins leave out 7% of the cell, where the density is under 0.001 electrons per bohr³ or belongs to no atom."]}, "run_times": {"this_property": ["Our DFT code, r²SCAN single point with Bader charges (6 atoms, 360 k-points, spin-polarised): 42 s on 16 vCPUs (AMD EPYC)."]}}